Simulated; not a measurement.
{"formula": "Tl2CoCl4", "space_group": "P2_1/m", "property": "Bader charges", "method": {"name": "r²SCAN+U+rVV10 (U = 2.3 eV on Co), with Bader's analysis of the density", "program": "our DFT code", "known_error": "In our tests on over 100 crystals, our DFT code's and VASP's mean charges of an element differed by 0.01 e in the median, and by about 0.3 e at most, in perchlorates, where our DFT code's match a calculation with all the electrons."}, "notes": ["A Bader charge is not an oxidation state: in a salt it's usually smaller, and in an alloy it also counts how the atoms share the space.", "Our own script averages the atoms' charges, and gives any maximum of the density on a bond between two like atoms of a non-metal or metalloid to those atoms.", "The values leave out spin–orbit coupling.", "The remaining notes are on the crystal's structure and ground state.", "In our tests on five chlorides and bromides, the gap in r²SCAN with a U was up to 1.5 eV too narrow.", "r²SCAN+U+rVV10 can choose the wrong magnetic order, or give one to a crystal that really has none."], "structure": {"cell": {"a": 6.583, "b": 6.9, "c": 9.147, "beta": 110.57}, "sites": [["Tl", "2e", 0.1874, 0.25, 0.0274], ["Tl", "2e", 0.315, 0.25, 0.5886], ["Co", "2e", 0.8041, 0.25, 0.2224], ["Cl", "2e", 0.566, 0.25, 0.3493], ["Cl", "2e", 0.6331, 0.25, 0.9573], ["Cl", "4f", -0.0298, 0.4925, 0.7083]], "relaxed_in": "r²SCAN+U+rVV10 (U = 2.3 eV on Co)", "starting_structure": "a guess, made by putting other elements into another crystal's structure, and relaxing or resizing it with learned potentials"}, "values": {"mean_charges_e": {"Tl": 0.77, "Co": 1.19, "Cl": -0.68}, "mean_basin_volumes_Å3": {"Tl": 30.6, "Co": 12.2, "Cl": 30.3}}, "ground_state": {"method": "r²SCAN+U+rVV10", "program": "our DFT code", "energy_above_hull_meV_per_atom": 17, "magnetic_order": "antiferromagnetic"}, "run_times": {"this_property": ["Our DFT code, r²SCAN+U+rVV10 single point with Bader charges (28 atoms, 60 k-points, spin-polarised): 3.3 min on 16 vCPUs (Intel Xeon)."]}}